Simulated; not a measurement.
{"formula": "Ba5Y8Mn4O21", "space_group": "I4/m", "property": "infrared spectrum", "method": {"name": "r²SCAN+U (U = 1.7 eV on Mn), from the harmonic vibrations at Γ and the Born charges, with those charges from Berry phases, and with the electronic permittivity in HSE06", "program": "dft", "known_error": "In our tests of r²SCAN on 200 measured infrared and Raman lines of 41 crystals, half of the frequencies were within 1.6% and nine in ten within 7%, soft ones worst, but no intensity was compared with a measurement; none of those tests was on a magnet."}, "notes": ["In our tests HSE06's electronic permittivity was 5% below the measured one in MnO, and 7 to 25% below PBEsol+U's in four oxides.", "By symmetry, the optical modes are 16Ag + 16Bg + 11Eg, seen in Raman spectra alone; 12Au + 17Eu, seen in infrared spectra alone; and 11Bu, seen in neither.", "Only a few kinds of bond are examined in naming a mode's motion, so it may also stretch others.", "The magnetic order has less symmetry than the atoms, and the modes are averaged over its domains, so any splitting that it causes is left out.", "The lines are at their harmonic, transverse frequencies. Stability away from Γ wasn't calculated. Intensities are areas, averaged over directions and for a mole of the formula as it's written. A relative one has the largest as 100, and is null where symmetry forbids the line. Brackets give the direction of the field that is absorbed. Only the main shares of the kinetic energy are given.", "The remaining notes are on the crystal's structure and ground state.", "In our tests on oxides of divalent Mn or Ni, the gap in r²SCAN with a U was mostly too narrow, by up to 1.8 eV.", "r²SCAN+U can choose the wrong magnetic order, or give one to a crystal that really has none."], "caution": "The crystal's structure or ground state is in some doubt; see the notes after the results.", "values": {"infrared_active_lines": 29, "strongest_line_cm-1": 325, "its_intensity_km_per_mol": 7459, "total_intensity_km_per_mol": 29229, "highest_polar_longitudinal_frequency_cm-1": 606, "lines": [{"frequency_cm-1": 69, "symmetry": "Ag", "relative_intensity": null, "raman_active": true, "kinetic_energy": "Ba 91%"}, {"frequency_cm-1": 78, "symmetry": "Eg", "relative_intensity": null, "raman_active": true, "kinetic_energy": "Ba 77%"}, {"frequency_cm-1": 81, "symmetry": "Au (∥ c)", "relative_intensity": 1, "raman_active": false, "kinetic_energy": "Ba 84%"}, {"frequency_cm-1": 81, "symmetry": "Eu (⊥ c)", "relative_intensity": 3, "raman_active": false, "kinetic_energy": "Ba 74%"}, {"frequency_cm-1": 85, "symmetry": "Bu", "relative_intensity": null, "raman_active": false, "kinetic_energy": "Y 63%, O 21%"}, {"frequency_cm-1": 86, "symmetry": "Bg", "relative_intensity": null, "raman_active": true, "kinetic_energy": "Ba 86%"}, {"frequency_cm-1": 89, "symmetry": "Bg", "relative_intensity": null, "raman_active": true, "kinetic_energy": "Ba 78%"}, {"frequency_cm-1": 92, "symmetry": "Eu (⊥ c)", "relative_intensity": 0, "raman_active": false, "kinetic_energy": "Ba 86%"}, {"frequency_cm-1": 95, "symmetry": "Bu", "relative_intensity": null, "raman_active": false, "kinetic_energy": "Ba 66%"}, {"frequency_cm-1": 98, "symmetry": "Eu (⊥ c)", "relative_intensity": 3, "raman_active": false, "kinetic_energy": "Ba 76%"}, {"frequency_cm-1": 105, "symmetry": "Au (∥ c)", "relative_intensity": 4, "raman_active": false, "kinetic_energy": "O 45%, Ba 44%"}, {"frequency_cm-1": 118, "symmetry": "Eg", "relative_intensity": null, "raman_active": true, "kinetic_energy": "Y 38%, O 30%, Ba 21%"}, {"frequency_cm-1": 120, "symmetry": "Ag", "relative_intensity": null, "raman_active": true, "kinetic_energy": "Ba 50%, Y 42%"}, {"frequency_cm-1": 121, "symmetry": "Au (∥ c)", "relative_intensity": 0, "raman_active": false, "kinetic_energy": "O 61%, Ba 25%"}, {"frequency_cm-1": 135, "symmetry": "Bu", "relative_intensity": null, "raman_active": false, "kinetic_energy": "O 72%, Ba 16%"}, {"frequency_cm-1": 137, "symmetry": "Eu (⊥ c)", "relative_intensity": 2, "raman_active": false, "kinetic_energy": "Y 64%, O 17%"}, {"frequency_cm-1": 137, "symmetry": "Ag", "relative_intensity": null, "raman_active": true, "kinetic_energy": "Ba 51%, Y 39%"}, {"frequency_cm-1": 140, "symmetry": "Bg", "relative_intensity": null, "raman_active": true, "kinetic_energy": "Y 63%, Ba 18%, O 15%"}, {"frequency_cm-1": 154, "symmetry": "Ag", "relative_intensity": null, "raman_active": true, "kinetic_energy": "Y 64%, Mn 31%"}, {"frequency_cm-1": 155, "symmetry": "Eg", "relative_intensity": null, "raman_active": true, "kinetic_energy": "O 81%"}, {"frequency_cm-1": 160, "symmetry": "Au (∥ c)", "relative_intensity": 6, "raman_active": false, "kinetic_energy": "Y 48%, O 27%, Mn 17%"}, {"frequency_cm-1": 165, "symmetry": "Bu", "relative_intensity": null, "raman_active": false, "kinetic_energy": "Y 60%, O 40%"}, {"frequency_cm-1": 166, "symmetry": "Ag", "relative_intensity": null, "raman_active": true, "kinetic_energy": "Y 55%, Mn 41%"}, {"frequency_cm-1": 167, "symmetry": "Eu (⊥ c)", "relative_intensity": 17, "raman_active": false, "kinetic_energy": "Mn 36%, Y 31%, O 21%"}, {"frequency_cm-1": 169, "symmetry": "Bg", "relative_intensity": null, "raman_active": true, "kinetic_energy": "Mn 53%, O 25%"}, {"frequency_cm-1": 173, "symmetry": "Eg", "relative_intensity": null, "raman_active": true, "kinetic_energy": "O 51%, Y 37%"}, {"frequency_cm-1": 175, "symmetry": "Bg", "relative_intensity": null, "raman_active": true, "kinetic_energy": "Y 94%"}, {"frequency_cm-1": 190, "symmetry": "Ag", "relative_intensity": null, "raman_active": true, "kinetic_energy": "Y 49%, Mn 37%"}, {"frequency_cm-1": 193, "symmetry": "Bu", "relative_intensity": null, "raman_active": false, "kinetic_energy": "O 53%, Mn 26%, Y 21%"}, {"frequency_cm-1": 201, "symmetry": "Au (∥ c)", "relative_intensity": 19, "raman_active": false, "kinetic_energy": "O 87%"}, {"frequency_cm-1": 202, "symmetry": "Bg", "relative_intensity": null, "raman_active": true, "kinetic_energy": "Y 50%, O 25%, Mn 23%"}, {"frequency_cm-1": 203, "symmetry": "Eg", "relative_intensity": null, "raman_active": true, "kinetic_energy": "Y 46%, O 42%"}, {"frequency_cm-1": 203, "symmetry": "Eu (⊥ c)", "relative_intensity": 2, "raman_active": false, "kinetic_energy": "Y 63%, Mn 18%, O 15%"}, {"frequency_cm-1": 217, "symmetry": "Au (∥ c)", "relative_intensity": 0, "raman_active": false, "kinetic_energy": "O 68%, Mn 24%"}, {"frequency_cm-1": 218, "symmetry": "Bg", "relative_intensity": null, "raman_active": true, "kinetic_energy": "O 59%, Mn 29%"}, {"frequency_cm-1": 220, "symmetry": "Eu (⊥ c)", "relative_intensity": 0, "raman_active": false, "kinetic_energy": "Y 60%, O 23%, Mn 16%"}, {"frequency_cm-1": 225, "symmetry": "Eu (⊥ c)", "relative_intensity": 52, "raman_active": false, "kinetic_energy": "O 65%, Y 19%, Mn 16%"}, {"frequency_cm-1": 228, "symmetry": "Ag", "relative_intensity": null, "raman_active": true, "kinetic_energy": "Y 67%, O 19%"}, {"frequency_cm-1": 232, "symmetry": "Bg", "relative_intensity": null, "raman_active": true, "kinetic_energy": "Y 80%"}, {"frequency_cm-1": 236, "symmetry": "Bu", "relative_intensity": null, "raman_active": false, "kinetic_energy": "O 55%, Mn 30%"}, {"frequency_cm-1": 240, "symmetry": "Au (∥ c)", "relative_intensity": 8, "raman_active": false, "kinetic_energy": "O 66%, Mn 25%"}, {"frequency_cm-1": 254, "symmetry": "Eg", "relative_intensity": null, "raman_active": true, "kinetic_energy": "O 58%, Mn 24%, Y 17%"}, {"frequency_cm-1": 260, "symmetry": "Eu (⊥ c)", "relative_intensity": 22, "raman_active": false, "kinetic_energy": "O 57%, Y 29%"}, {"frequency_cm-1": 264, "symmetry": "Bu", "relative_intensity": null, "raman_active": false, "kinetic_energy": "O 80%, Y 18%"}, {"frequency_cm-1": 265, "symmetry": "Bg", "relative_intensity": null, "raman_active": true, "kinetic_energy": "Mn 36%, Y 33%, O 31%"}, {"frequency_cm-1": 268, "symmetry": "Ag", "relative_intensity": null, "raman_active": true, "kinetic_energy": "O 79%"}, {"frequency_cm-1": 282, "symmetry": "Au (∥ c)", "relative_intensity": 37, "raman_active": false, "kinetic_energy": "O 55%, Y 39%"}, {"frequency_cm-1": 283, "symmetry": "Bu", "relative_intensity": null, "raman_active": false, "kinetic_energy": "O 81%"}, {"frequency_cm-1": 283, "symmetry": "Eu (⊥ c)", "relative_intensity": 13, "raman_active": false, "kinetic_energy": "O 34%, Mn 34%, Y 31%"}, {"frequency_cm-1": 288, "symmetry": "Eg", "relative_intensity": null, "raman_active": true, "kinetic_energy": "O 67%, Y 31%"}, {"frequency_cm-1": 299, "symmetry": "Ag", "relative_intensity": null, "raman_active": true, "kinetic_energy": "O 37%, Y 35%, Mn 28%"}, {"frequency_cm-1": 300, "symmetry": "Eg", "relative_intensity": null, "raman_active": true, "kinetic_energy": "O 69%, Mn 17%"}, {"frequency_cm-1": 301, "symmetry": "Au (∥ c)", "relative_intensity": 26, "raman_active": false, "kinetic_energy": "O 79%"}, {"frequency_cm-1": 302, "symmetry": "Ag", "relative_intensity": null, "raman_active": true, "kinetic_energy": "O 85%"}, {"frequency_cm-1": 304, "symmetry": "Bg", "relative_intensity": null, "raman_active": true, "kinetic_energy": "O 63%, Y 26%"}, {"frequency_cm-1": 325, "symmetry": "Eu (⊥ c)", "relative_intensity": 100, "raman_active": false, "kinetic_energy": "O 74%"}, {"frequency_cm-1": 333, "symmetry": "Eg", "relative_intensity": null, "raman_active": true, "kinetic_energy": "O 97%"}, {"frequency_cm-1": 337, "symmetry": "Bg", "relative_intensity": null, "raman_active": true, "kinetic_energy": "O 90%"}, {"frequency_cm-1": 337, "symmetry": "Ag", "relative_intensity": null, "raman_active": true, "kinetic_energy": "O 89%"}, {"frequency_cm-1": 345, "symmetry": "Bu", "relative_intensity": null, "raman_active": false, "kinetic_energy": "O 99%"}, {"frequency_cm-1": 355, "symmetry": "Bu", "relative_intensity": null, "raman_active": false, "kinetic_energy": "O 93%", "motion": "stretches Mn–O"}, {"frequency_cm-1": 361, "symmetry": "Au (∥ c)", "relative_intensity": 0, "raman_active": false, "kinetic_energy": "O 97%"}, {"frequency_cm-1": 382, "symmetry": "Au (∥ c)", "relative_intensity": 3, "raman_active": false, "kinetic_energy": "O 98%"}, {"frequency_cm-1": 385, "symmetry": "Eg", "relative_intensity": null, "raman_active": true, "kinetic_energy": "O 99%", "motion": "stretches Mn–O"}, {"frequency_cm-1": 393, "symmetry": "Ag", "relative_intensity": null, "raman_active": true, "kinetic_energy": "O 86%"}, {"frequency_cm-1": 395, "symmetry": "Eu (⊥ c)", "relative_intensity": 0, "raman_active": false, "kinetic_energy": "O 89%"}, {"frequency_cm-1": 421, "symmetry": "Eu (⊥ c)", "relative_intensity": 17, "raman_active": false, "kinetic_energy": "O 94%"}, {"frequency_cm-1": 439, "symmetry": "Au (∥ c)", "relative_intensity": 29, "raman_active": false, "kinetic_energy": "O 94%", "motion": "stretches Mn–O"}, {"frequency_cm-1": 441, "symmetry": "Bu", "relative_intensity": null, "raman_active": false, "kinetic_energy": "O 96%", "motion": "stretches Mn–O"}, {"frequency_cm-1": 445, "symmetry": "Bg", "relative_intensity": null, "raman_active": true, "kinetic_energy": "O 99%"}, {"frequency_cm-1": 454, "symmetry": "Eu (⊥ c)", "relative_intensity": 12, "raman_active": false, "kinetic_energy": "O 94%"}, {"frequency_cm-1": 460, "symmetry": "Ag", "relative_intensity": null, "raman_active": true, "kinetic_energy": "O 97%"}, {"frequency_cm-1": 461, "symmetry": "Bg", "relative_intensity": null, "raman_active": true, "kinetic_energy": "O 91%", "motion": "stretches Mn–O"}, {"frequency_cm-1": 468, "symmetry": "Bg", "relative_intensity": null, "raman_active": true, "kinetic_energy": "O 96%"}, {"frequency_cm-1": 478, "symmetry": "Eg", "relative_intensity": null, "raman_active": true, "kinetic_energy": "O 97%", "motion": "stretches Mn–O"}, {"frequency_cm-1": 491, "symmetry": "Ag", "relative_intensity": null, "raman_active": true, "kinetic_energy": "O 85%", "motion": "stretches Mn–O"}, {"frequency_cm-1": 500, "symmetry": "Eu (⊥ c)", "relative_intensity": 3, "raman_active": false, "kinetic_energy": "O 91%", "motion": "stretches Mn–O"}, {"frequency_cm-1": 550, "symmetry": "Bg", "relative_intensity": null, "raman_active": true, "kinetic_energy": "O 89%", "motion": "stretches Mn–O"}, {"frequency_cm-1": 562, "symmetry": "Ag", "relative_intensity": null, "raman_active": true, "kinetic_energy": "O 94%", "motion": "stretches Mn–O"}, {"frequency_cm-1": 568, "symmetry": "Eu (⊥ c)", "relative_intensity": 6, "raman_active": false, "kinetic_energy": "O 97%"}, {"frequency_cm-1": 579, "symmetry": "Ag", "relative_intensity": null, "raman_active": true, "kinetic_energy": "O 100%", "motion": "stretches Mn–O"}, {"frequency_cm-1": 596, "symmetry": "Bg", "relative_intensity": null, "raman_active": true, "kinetic_energy": "O 97%", "motion": "stretches Mn–O"}, {"frequency_cm-1": 603, "symmetry": "Eu (⊥ c)", "relative_intensity": 0, "raman_active": false, "kinetic_energy": "O 97%", "motion": "stretches Mn–O"}]}, "structure": {"cell": {"a": 13.876, "c": 5.751}, "sites": [["Ba", "2a", 0, 0, 0], ["Ba", "8h", 0.139, 0.4657, 0], ["Y", "8h", 0.1696, 0.7519, 0], ["Y", "8h", 0.3582, 0.5889, 0], ["Mn", "8h", 0.0402, 0.2492, 0], ["O", "2b", 0, 0, 0.5], ["O", "8h", 0.038, 0.6269, 0], ["O", "16i", 0.0485, 0.8222, 0.2511], ["O", "16i", 0.1489, 0.2574, 0.2507]], "relaxed_in": "r²SCAN+U (U = 1.7 eV on Mn)", "starting_structure": "a calculated one from the Materials Project"}, "ground_state": {"method": "r²SCAN+U", "program": "dft", "energy_above_hull_meV_per_atom": 0, "magnetic_order": "antiferromagnetic"}, "notes_on_the_results": {"notes": ["The Born charges, as means over directions and each element's atoms, are 2.75 for Ba, 3.72 for Y, 2.04 for Mn and −2.46 for O. A line's dipole needn't follow from the mean Born charges, since their principal values run from 1.53 to 2.31 for Mn and from −2.96 to −1.91 for O.", "The remaining notes are on the crystal's structure and ground state.", "In rougher runs, whose k-points may differ, another magnetic order lies only 2.0 meV per Mn above the one that is given, and has a gap in r²SCAN+U that is about 0.3 eV narrower."]}, "run_times": {"this_property": ["r²SCAN+U finite-difference Γ-point phonons with their ground state (76 atoms, 18 k-points, spin-polarised): 3.8 h on 16 vCPUs (AMD EPYC).", "r²SCAN+U single point with Berry-phase polarisation, 115 runs (76 atoms, 3×3×3 k-mesh, spin-polarised): 11 to 25 min each on 32 vCPUs (AMD EPYC), summing to 31 h.", "HSE06 single point (76 atoms, 6 k-points, spin-polarised): 3.5 min on 16 vCPUs (AMD EPYC).", "HSE06 DFPT permittivity and Born charges with their ground state (76 atoms, 6 k-points, further k-points of its own for the field's response, spin-polarised): 35 min on 32 vCPUs (AMD EPYC).", "Together these used 1063 vCPU-hours."]}}